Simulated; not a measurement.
{"material": "amorphous Y₅₀Si₂₉Zr₂₁ oxide", "nominal_atomic_percent": {"O": 63.64, "Si": 10.55, "Y": 18.18, "Zr": 7.64}, "how_its_cells_were_made": "The learned potential PET-MAD-S 1.6 cooled 6 melts of about 99 atoms (starting temperature 3900 to 4300 K) at 85 to 96 K/ps, with its pressure corrected to DFT's, to 45% of their starting temperature, and then to 300 K in a few ps. VASP, in r²SCAN+rVV10 without spin, then relaxed each glass's atoms and volume at 0 K. Springs kept the hot anions from pairing. So fast a quench leaves more disorder than a real glass has, and the composition may really crystallise or unmix.", "cell": "Number 5 of 6. One cell's values scatter about the glass's.", "atoms_in_the_cell": {"O": 63, "Si": 10, "Y": 18, "Zr": 8}, "structure": {"method": "A learned potential's quench, last relaxed in r²SCAN+rVV10 by our DFT code.", "cubic_cell_side_angstrom": 10.899, "positions_angstrom": {"O": [[5.9, 5.15, 10.87], [9.49, 4.91, 3.73], [2.24, 3.53, 4.11], [4.06, 8.42, 5.67], [10.1, 6.5, 9.43], [0.0, 1.66, 3.99], [6.57, 8.86, 5.76], [10.48, 9.33, 8.11], [4.78, 10.65, 6.81], [4.43, 9.92, 9.83], [6.21, 8.4, 3.04], [1.84, 3.4, 0.38], [5.37, 7.65, 8.63], [1.21, 9.35, 5.98], [7.58, 6.24, 7.55], [10.05, 0.93, 9.34], [5.09, 10.47, 4.2], [10.15, 0.17, 6.18], [2.37, 3.77, 7.09], [7.35, 0.89, 6.54], [2.5, 1.04, 4.82], [5.09, 7.88, 0.3], [6.56, 2.55, 8.75], [8.47, 7.45, 2.53], [8.12, 10.63, 3.79], [9.7, 4.17, 1.25], [0.34, 4.14, 9.3], [7.16, 4.65, 2.49], [2.22, 0.58, 10.12], [9.13, 7.58, 5.72], [2.82, 6.09, 10.78], [7.85, 8.89, 8.48], [4.99, 2.02, 10.85], [2.21, 8.7, 0.19], [10.51, 7.34, 1.1], [7.1, 3.41, 5.35], [1.13, 5.18, 2.4], [3.85, 1.69, 8.15], [4.69, 2.65, 4.57], [8.5, 2.5, 2.93], [7.77, 7.68, 0.12], [1.45, 10.18, 2.01], [1.47, 6.51, 5.04], [6.0, 10.74, 1.65], [10.33, 5.71, 7.13], [1.41, 0.56, 7.55], [2.13, 7.6, 2.77], [10.19, 8.93, 3.76], [3.24, 6.27, 7.69], [2.52, 8.71, 8.23], [3.86, 9.47, 2.16], [6.86, 6.06, 4.82], [6.83, 0.13, 9.74], [8.78, 4.22, 8.87], [4.22, 5.66, 5.03], [3.69, 4.15, 9.24], [7.62, 2.13, 0.22], [5.14, 4.52, 7.19], [10.44, 1.34, 1.07], [4.45, 5.18, 2.5], [9.87, 3.13, 6.17], [3.21, 1.91, 2.36], [9.24, 9.66, 0.87]], "Si": [[0.38, 10.29, 7.05], [10.13, 5.09, 8.6], [3.26, 2.18, 3.96], [5.17, 9.67, 5.61], [6.41, 1.69, 10.12], [8.69, 4.08, 2.56], [9.05, 8.05, 1.08], [3.58, 4.65, 7.71], [5.38, 9.74, 2.76], [2.37, 8.84, 1.79]], "Y": [[8.5, 0.05, 8.09], [8.24, 0.6, 1.78], [10.71, 6.85, 3.4], [8.67, 4.99, 5.81], [5.65, 6.83, 6.48], [4.03, 4.16, 0.52], [0.75, 2.9, 2.27], [6.63, 4.77, 8.96], [0.75, 5.62, 0.25], [0.28, 10.53, 10.81], [0.97, 2.5, 5.87], [3.79, 0.42, 0.77], [5.57, 2.05, 6.71], [2.07, 2.62, 9.19], [0.68, 10.53, 4.05], [9.58, 2.72, 10.38], [8.7, 1.67, 5.02], [6.34, 6.59, 1.57]], "Zr": [[2.74, 5.62, 3.64], [3.57, 7.64, 9.8], [9.19, 7.58, 7.73], [6.33, 8.92, 9.89], [5.8, 4.5, 4.18], [2.35, 7.68, 6.42], [3.33, 10.73, 8.33], [8.14, 8.69, 4.23]]}}, "density": {"method": "The volume that VASP's r²SCAN+rVV10 gave after the learned potential's quench.", "known_error": "It was 4% from the measured density (root mean square) in 45 oxide glasses and dense films.", "g_per_cm3": 4.64}, "thermal_conductivity": {"method": "Calculated by the harmonic theory of Allen and Feldman, in r²SCAN+rVV10 without spin, by our plane-wave PAW DFT code. That relaxed the cell's atoms again at its volume, to 0.003 eV/Å, and found its force constants by perturbation theory, at 500 eV and Γ. They were interpolated to 4×4×4 wavevectors, with the long-ranged forces of the Born charges. A mode's diffusivity sums its couplings to the others by the heat flux, and we gave that sum's delta function a Gaussian's standard deviation of 1.1 meV, which is four spacings of the lower half of the modes. The modes have Bose–Einstein statistics, and the structure is frozen at every temperature. Anharmonicity, the long free paths of sound waves, any electrons' heat and a film's interfaces are left out.", "known_error": "It usually reads low, and it failed its check on films. For about 55 bulk oxide glasses at room temperature, it gave a median 0.8 of the measured value, and 0.65 to 1.1 for eight in ten. About a quarter of those were measured as diffusivities, which we multiplied by our own heat capacities. For 19 oxide and nitride films the median was 0.8 too, but that range was 0.5 to 1.6, and it predicted the changes between one laboratory's films no better than assuming none. In–Zn and In–Ga–Zn oxides read 0.45 to 0.75, and no oxide of Hf or Zr could be checked. Other temperatures are nearly unchecked, and the cold values can be much lower still, as Si₃N₄'s was at 100 K.", "at_300_k_w_per_m_k": 0.836, "along_x_y_and_z_at_300_k_w_per_m_k": [0.832, 0.847, 0.828], "by_temperature_w_per_m_k": {"100 K": 0.439, "150 K": 0.6, "200 K": 0.708, "250 K": 0.783, "300 K": 0.836, "400 K": 0.902, "500 K": 0.939, "600 K": 0.962}}, "dielectric_response": {"method": "Perturbation theory in r²SCAN+rVV10 by our DFT code, on a shifted 2×2×2 mesh, with the ions' part from the harmonic modes at Γ. One soft mode can dominate that part in a cell.", "known_error": "These weren't themselves checked against measurements. In 356 oxide cells both constants were a median 2% above those of a method in VASP, whose static constant erred by about 25% against measured oxides. That one was 1.6 to 1.8 times too high for five of nine films with much La or Zr, and only 0.4 to 0.6 of the four highest measured constants, those of Nb₂O₅, SrTa₂O₆, LaLuO₃ and a bismuth borate.", "electronic_dielectric_constant": 3.66, "static_dielectric_constant": 13.7, "mean_born_charges_e": {"O": -2.23, "Si": 3.34, "Y": 3.78, "Zr": 4.85}}, "run_times": ["r²SCAN+rVV10 relaxation, perturbation theory with a field and Allen–Feldman sums in our DFT code (99 atoms): 703 s on 16 vCPUs (AMD EPYC)."]}